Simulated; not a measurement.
{"series": "Binding of NH₂OH, to give Cd(II) with n × hydroxylamine, at a net charge of +2", "what_changes": "the number of ligands, n", "about": "These values are gathered from the members' own records, and the series may have further members that aren't given here. A pair of members is compared in the methods that have both. The methods disagree on it if two put it in opposite orders, each by more than any stated margin, and it's otherwise too close to tell if one is within that margin. Signs are counted likewise. A percentage is null where the mean size is within the margin. Agreement between methods doesn't show that they're right.", "quantities": [{"quantity": "log₁₀ K of binding, with 12 outer waters", "methods_and_checks": ["Single points in def2-TZVPD and SMD water, with any CCSD(T) in a local approximation (DLPNO) and near its basis limit, on B3LYP-D4's structures and vibrations of the lowest forms that a learned potential proposed, at 25 °C. Any CCSD(T) has ωB97M-V's outer waters. All methods share their arrangements, which scatter by about 6 kJ/mol a solute, so small differences between members may be chance. Against 553 binding constants that were measured, or follow from measured constants, ωB97M-V's values with 12 outer waters were 2.5 powers of ten off on average (50% of their mean size), with a mean error of +1.8. The other methods' average misses were: PBE0-D3(BJ) 3.3, r²SCAN-D4 2.9, CCSD(T) 2.5 (on 131). Between like-charged cases that differ only in the ion or the ligand, the 2741 changes were off by 67% of their measured mean size, and 92% of the 1754 of a power of ten or more had the right sign. Within one oxidation state, the 2708 changes were off by 67% of their measured mean size, and 92% of the 1736 of a power of ten or more had the right sign. The check of ωB97M-V, whose marks were 2 powers of ten, 50% and 85%, was missed."], "members": [{"member": "n = 1", "note": "[Cd(H₂O)₇]²⁺ + NH₂OH ⇌ [Cd(NH₂OH)(H₂O)₅]²⁺ + 2 H₂O.", "ωB97M-V": 2.3, "PBE0-D3(BJ)": 4.9, "r²SCAN-D4": 3.1, "CCSD(T)": 3.1}, {"member": "n = 2", "note": "[Cd(NH₂OH)(H₂O)₅]²⁺ + NH₂OH ⇌ [Cd(NH₂OH)₂(H₂O)₅]²⁺.", "ωB97M-V": 0.8, "PBE0-D3(BJ)": -0.7, "r²SCAN-D4": 0.4, "CCSD(T)": -0.2}], "agreement": {"margin": 0.5, "all methods": {"on_each_member's_sign": {"agree": 1, "disagree": 1}, "on_each_pair's_order": {"agree": 1, "disagree": 0}}, "PBE0-D3(BJ) against ωB97M-V": {"on_each_member's_sign": {"agree": 1, "disagree": 1}, "on_each_pair's_order": {"agree": 1, "disagree": 0}, "mean_difference": 0.55, "mean_absolute_difference_as_percent_of_the_mean_size": 132.3, "mean_absolute_difference_in_changes_between_members_as_percent_of_their_mean_size": 273.3}, "r²SCAN-D4 against ωB97M-V": {"on_each_member's_sign": {"agree": 1, "disagree": 0, "too_close_to_tell": 1}, "on_each_pair's_order": {"agree": 1, "disagree": 0}, "mean_difference": 0.2, "mean_absolute_difference_as_percent_of_the_mean_size": 38.7, "mean_absolute_difference_in_changes_between_members_as_percent_of_their_mean_size": 80.0}, "CCSD(T) against ωB97M-V": {"on_each_member's_sign": {"agree": 1, "disagree": 0, "too_close_to_tell": 1}, "on_each_pair's_order": {"agree": 1, "disagree": 0}, "mean_difference": -0.1, "mean_absolute_difference_as_percent_of_the_mean_size": 58.1, "mean_absolute_difference_in_changes_between_members_as_percent_of_their_mean_size": 120.0}}}, {"quantity": "log₁₀ K of binding, with no outer waters", "methods_and_checks": ["Single points in def2-TZVPD and SMD water, with any CCSD(T) in a local approximation (DLPNO) and near its basis limit, on B3LYP-D4's structures and vibrations of the lowest forms that a learned potential proposed, at 25 °C. Each species' form was chosen by ωB97M-V, allowing for outer waters, and so needn't be its lowest without them, or in another method. Against 553 binding constants that were measured, or follow from measured constants, ωB97M-V's values with no outer waters were 9.3 powers of ten off on average (185% of their mean size), with a mean error of +9.3. The other methods' average misses were: PBE0-D3(BJ) 10.0, r²SCAN-D4 10.1, LC-ωPBE-D3(BJ) 10.4, CCSD(T) 9.1 (on 188). Between like-charged cases that differ only in the ion or the ligand, the 2741 changes were off by 121% of their measured mean size, and 93% of the 1754 of a power of ten or more had the right sign. Within one oxidation state, the 2708 changes were off by 120% of their measured mean size, and 93% of the 1736 of a power of ten or more had the right sign. The check of ωB97M-V, whose marks were 2 powers of ten, 50% and 85%, was missed."], "members": [{"member": "n = 1", "note": "[Cd(H₂O)₇]²⁺ + NH₂OH ⇌ [Cd(NH₂OH)(H₂O)₅]²⁺ + 2 H₂O.", "ωB97M-V": 2.2, "PBE0-D3(BJ)": 3.8, "r²SCAN-D4": 1.8, "LC-ωPBE-D3(BJ)": 3.9, "CCSD(T)": 2.9}, {"member": "n = 2", "note": "[Cd(NH₂OH)(H₂O)₅]²⁺ + NH₂OH ⇌ [Cd(NH₂OH)₂(H₂O)₅]²⁺.", "ωB97M-V": -0.8, "PBE0-D3(BJ)": 0.3, "r²SCAN-D4": 1.5, "LC-ωPBE-D3(BJ)": -0.6, "CCSD(T)": -1.8}], "agreement": {"margin": 0.5, "all methods": {"on_each_member's_sign": {"agree": 1, "disagree": 1}, "on_each_pair's_order": {"agree": 0, "disagree": 0, "too_close_to_tell": 1}}, "PBE0-D3(BJ) against ωB97M-V": {"on_each_member's_sign": {"agree": 1, "disagree": 0, "too_close_to_tell": 1}, "on_each_pair's_order": {"agree": 1, "disagree": 0}, "mean_difference": 1.35, "mean_absolute_difference_as_percent_of_the_mean_size": 90.0, "mean_absolute_difference_in_changes_between_members_as_percent_of_their_mean_size": 16.7}, "r²SCAN-D4 against ωB97M-V": {"on_each_member's_sign": {"agree": 1, "disagree": 1}, "on_each_pair's_order": {"agree": 0, "disagree": 0, "too_close_to_tell": 1}, "mean_difference": 0.95, "mean_absolute_difference_as_percent_of_the_mean_size": 90.0, "mean_absolute_difference_in_changes_between_members_as_percent_of_their_mean_size": 90.0}, "LC-ωPBE-D3(BJ) against ωB97M-V": {"on_each_member's_sign": {"agree": 2, "disagree": 0}, "on_each_pair's_order": {"agree": 1, "disagree": 0}, "mean_difference": 0.95, "mean_absolute_difference_as_percent_of_the_mean_size": 63.3, "mean_absolute_difference_in_changes_between_members_as_percent_of_their_mean_size": 50.0}, "CCSD(T) against ωB97M-V": {"on_each_member's_sign": {"agree": 2, "disagree": 0}, "on_each_pair's_order": {"agree": 1, "disagree": 0}, "mean_difference": -0.15, "mean_absolute_difference_as_percent_of_the_mean_size": 56.7, "mean_absolute_difference_in_changes_between_members_as_percent_of_their_mean_size": 56.7}}}, {"quantity": "the product's shortest bond from the centre to that ligand, in Å", "methods_and_checks": ["B3LYP-D4 in C-PCM water, with no outer waters. Each species' form was chosen by ωB97M-V, allowing for outer waters, and so needn't be its lowest without them, or in another method."], "members": [{"member": "n = 1", "note": "In [Cd(NH₂OH)(H₂O)₅]²⁺.", "B3LYP-D4": 2.337}, {"member": "n = 2", "note": "In [Cd(NH₂OH)₂(H₂O)₅]²⁺.", "B3LYP-D4": 2.326}]}]}